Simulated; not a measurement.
{"material": "monolayer MoTe₂ on VSe₂", "family": "contacts to monolayer semiconductors", "design": {"channel": "MoTe2", "contact": "VSe2", "face": null}, "system": "monolayer MoTe₂ on VSe₂", "channel": "MoTe₂", "contact": "VSe₂", "contact_structure": "1T", "contact_face": "(0001)", "method": "One unstrained sheet on a slab of the contact, relaxed in r²SCAN+rVV10 by our DFT code, with 0.1 eV of Gaussian smearing, from a structure that the learned potential PET-MAD had chosen and relaxed. The free sheet's HSE06 band edges, with spin–orbit shifts from r²SCAN in VASP, are placed by the electrostatic potential at the sheet's innermost atoms. The values are the cells' weighted mean.", "check_against_measurements": {"summary": "Against published spectra of 18 monolayers on clean conductors (such as those of Bruix et al.), hole barriers were 0.20 eV off (root mean square, and 0.64 at worst), and the change from one channel to another 0.13 eV off, while three monolayer transistors' electron barriers (Xing et al. and Liu et al.) were 0.16 to 0.63 eV under the calculated ones. The change from one contact to another is much less sure: in those spectra it was 0.23 eV off, no better than predicting no change (0.20), and in devices, mostly of thicker flakes that were calculated as one sheet, it was 0.34 eV off against 0.42, a gain that rests on one laboratory's series, with only 5 of 14 large calculated changes measured at half their size or more. One more measured contact gave no result, as its relaxation didn't settle. A later comparison, with one spectrum each of MoSSe, WSSe, PtTe₂, phosphorene, arsenene and PbI₂ (such as that of Sakano et al.), was worse: their hole barriers were 0.38 eV off (0.73 for phosphorene), and a change of channel 0.41 eV, against 0.73 for predicting none. Beyond those, only the dichalcogenides of Mo and W, PtSe₂, InSe and GaSe were compared. The other properties, the metallic compounds and most of the other contacts weren't.", "properties": {"electron barrier": {"bar": "missed, with an error of 0.23 eV in a change of contact in spectra, against 0.20 for predicting no change, though it met the bar in devices and, over all the spectra, for a change of channel", "least_change_taken_as_resolved": "0.45 eV"}, "hole barrier": {"bar": "missed, with an error of 0.23 eV in a change of contact in spectra, against 0.20 for predicting no change, though it met the bar in devices and, over all the spectra, for a change of channel", "least_change_taken_as_resolved": "0.45 eV"}}, "failed": {"a barrier's change between two contacts, against spectra": "an error in a change of 0.23 eV, against a bar of 0.40 and 0.20 for predicting no change, though it beat that against devices"}}, "limits": "This is an ideal, clean and static contact to an undoped sheet, unlike a metal that is evaporated straight onto one. The free sheet's edges are moved rigidly, which leaves out the contact's screening of the gap and the mixing of their states. Barriers read from transistors can be far lower. Only pure Fe, Co and Ni have spin, and no charge density wave is looked for, though a contact's free top layer can relax into one. The sheet can shift one thin slab's work function by up to about 0.3 eV.", "definitions": "The electron barrier is the sheet's conduction edge less the Fermi level, and the hole barrier the Fermi level less its valence edge. The spacing is between the two facing planes of atoms. The work of separation parts the two without letting either relax.", "free_sheet": {"structure": "2H", "lattice_A": [3.539, 3.539], "ionisation_energy_eV": 5.079, "electron_affinity_eV": 3.703}, "values": {"electron_barrier_eV": 1.187, "hole_barrier_eV": 0.189, "work_function_of_slab_underside_eV": 5.194, "vacuum_level_change_on_adding_sheet_eV": -0.3, "rigid_work_of_separation_J_per_m2": 0.312, "spacing_between_outer_planes_A": 3.57}, "cells": [{"contact_thickness": "2 layers", "contact_strains": [0.0203, 0.0203], "area_A2": 130.14, "weight": 0.224, "values": {"electron_barrier_eV": 1.22, "hole_barrier_eV": 0.156, "work_function_of_slab_underside_eV": 5.297, "vacuum_level_change_on_adding_sheet_eV": -0.369, "rigid_work_of_separation_J_per_m2": 0.31, "spacing_between_outer_planes_A": 3.548}, "largest_force_eV_per_A": 0.026, "structure_from_learned_potential": {"cell_A": [[-0.0, 12.259, 0.0], [-10.616, -6.129, 0.0], [0.0, 0.0, 30.427]], "symbols": ["Mo", "Te", "Te", "Mo", "Te", "Te", "Mo", "Te", "Te", "Mo", "Te", "Te", "Mo", "Te", "Te", "Mo", "Te", "Te", "Mo", "Te", "Te", "Mo", "Te", "Te", "Mo", "Te", "Te", "Mo", "Te", "Te", "Mo", "Te", "Te", "Mo", "Te", "Te", "Se", "Se", "Se", "Se", "Se", "Se", "Se", "Se", "Se", "Se", "Se", "Se", "Se", "V", "V", "V", "V", "V", "V", "V", "V", "V", "V", "V", "V", "V", "Se", "Se", "Se", "Se", "Se", "Se", "Se", "Se", "Se", "Se", "Se", "Se", "Se", "Se", "Se", "Se", "Se", "Se", "Se", "Se", "Se", "Se", "Se", "Se", "Se", "Se", "V", "V", "V", "V", "V", "V", "V", "V", "V", "V", "V", "V", "V", "Se", "Se", "Se", "Se", "Se", "Se", "Se", "Se", "Se", "Se", "Se", "Se", "Se"], "positions_A": [[-10.705, 4.8, 21.634], [-10.708, 6.842, 23.425], [-10.714, 6.849, 19.836], [-7.172, 4.798, 21.628], [-7.171, 6.837, 23.422], [-7.168, 6.839, 19.821], [-8.94, 7.863, 21.627], [-8.943, 9.903, 23.416], [-8.943, 9.9, 19.817], [-10.714, 10.925, 21.619], [-10.705, 12.963, 23.415], [-10.706, 12.969, 19.818], [-5.4, 7.853, 21.629], [-5.406, 9.894, 23.423], [-5.392, 9.888, 19.829], [-7.173, 10.919, 21.622], [-7.177, 12.959, 23.418], [-7.171, 12.958, 19.82], [-8.94, 13.99, 21.621], [-8.937, 16.028, 23.421], [-8.936, 16.042, 19.822], [-1.861, 7.855, 21.627], [-1.857, 9.896, 23.425], [-1.851, 9.904, 19.841], [-3.633, 10.917, 21.638], [-3.637, 12.964, 23.427], [-3.64, 12.958, 19.847], [-5.411, 13.987, 21.632], [-5.405, 16.029, 23.423], [-5.411, 16.028, 19.823], [-1.869, 13.993, 21.635], [-1.865, 16.036, 23.42], [-1.877, 16.032, 19.823], [-3.639, 17.053, 21.628], [-3.63, 19.092, 23.422], [-3.629, 19.09, 19.82], [-0.005, -0.009, 16.244], [-0.809, 3.294, 16.261], [-3.26, 0.951, 16.233], [-5.718, -1.394, 16.256], [-8.168, -3.77, 16.274], [-1.642, 6.603, 16.272], [-4.077, 4.25, 16.273], [-6.53, 1.899, 16.268], [-8.985, -0.464, 16.274], [-2.465, 9.91, 16.239], [-4.908, 7.556, 16.275], [-7.354, 5.186, 16.279], [-9.815, 2.83, 16.264], [-1.355, 1.42, 14.717], [-2.181, 4.713, 14.74], [-4.638, 2.374, 14.73], [-7.088, 0.013, 14.735], [-9.519, -2.354, 14.739], [-3.005, 8.003, 14.735], [-5.45, 5.66, 14.75], [-7.902, 3.31, 14.743], [-10.352, 0.938, 14.738], [-3.821, -0.939, 14.714], [-6.262, -3.3, 14.741], [-8.7, 6.603, 14.739], [-0.546, 10.367, 14.72], [-1.904, -0.471, 13.199], [-2.721, 2.837, 13.209], [-5.178, 0.483, 13.207], [-7.621, -1.882, 13.218], [-10.06, -4.241, 13.212], [-3.543, 6.127, 13.219], [-5.992, 3.782, 13.218], [-8.442, 1.421, 13.218], [-0.271, 5.186, 13.219], [-4.362, 9.427, 13.21], [-6.802, 7.074, 13.22], [-9.25, 4.716, 13.213], [-1.093, 8.48, 13.212], [0.0, 0.0, 10.057], [-0.817, 3.3, 10.057], [-3.267, 0.943, 10.057], [-5.716, -1.414, 10.057], [-8.166, -3.772, 10.057], [-1.633, 6.601, 10.057], [-4.083, 4.243, 10.057], [-6.533, 1.886, 10.057], [-8.983, -0.472, 10.057], [-2.45, 9.901, 10.057], [-4.9, 7.544, 10.057], [-7.35, 5.186, 10.057], [-9.8, 2.829, 10.057], [-1.361, 1.414, 8.534], [-2.178, 4.715, 8.534], [-4.628, 2.357, 8.534], [-7.078, 0.0, 8.534], [-9.528, -2.357, 8.534], [-2.994, 8.015, 8.534], [-5.444, 5.658, 8.534], [-7.894, 3.3, 8.534], [-10.344, 0.943, 8.534], [-3.811, -0.943, 8.534], [-6.261, -3.3, 8.534], [-8.711, 6.601, 8.534], [-0.544, 10.373, 8.534], [-1.906, -0.472, 7.0], [-2.722, 2.829, 7.0], [-5.172, 0.472, 7.0], [-7.622, -1.886, 7.0], [-10.072, -4.243, 7.0], [-3.539, 6.129, 7.0], [-5.989, 3.772, 7.0], [-8.439, 1.414, 7.0], [-0.272, 5.186, 7.0], [-4.355, 9.43, 7.0], [-6.805, 7.072, 7.0], [-9.255, 4.715, 7.0], [-1.089, 8.487, 7.0]]}, "structure_after_dft": {"cell_A": [[-0.0, 12.259, 0.0], [-10.616, -6.129, 0.0], [0.0, 0.0, 30.427]], "symbols": ["Mo", "Te", "Te", "Mo", "Te", "Te", "Mo", "Te", "Te", "Mo", "Te", "Te", "Mo", "Te", "Te", "Mo", "Te", "Te", "Mo", "Te", "Te", "Mo", "Te", "Te", "Mo", "Te", "Te", "Mo", "Te", "Te", "Mo", "Te", "Te", "Mo", "Te", "Te", "Se", "Se", "Se", "Se", "Se", "Se", "Se", "Se", "Se", "Se", "Se", "Se", "Se", "V", "V", "V", "V", "V", "V", "V", "V", "V", "V", "V", "V", "V", "Se", "Se", "Se", "Se", "Se", "Se", "Se", "Se", "Se", "Se", "Se", "Se", "Se", "Se", "Se", "Se", "Se", "Se", "Se", "Se", "Se", "Se", "Se", "Se", "Se", "Se", "V", "V", "V", "V", "V", "V", "V", "V", "V", "V", "V", "V", "V", "Se", "Se", "Se", "Se", "Se", "Se", "Se", "Se", "Se", "Se", "Se", "Se", "Se"], "positions_A": [[-10.703, 4.794, 21.59], [-10.711, 6.838, 23.382], [-10.714, 6.846, 19.803], [-7.175, 4.792, 21.591], [-7.173, 6.833, 23.386], [-7.168, 6.834, 19.793], [-8.938, 7.86, 21.588], [-8.945, 9.9, 23.377], [-8.945, 9.895, 19.781], [-10.714, 10.917, 21.576], [-10.706, 12.956, 23.376], [-10.708, 12.962, 19.78], [-5.399, 7.845, 21.591], [-5.406, 9.89, 23.383], [-5.396, 9.878, 19.791], [-7.173, 10.91, 21.58], [-7.181, 12.952, 23.378], [-7.175, 12.95, 19.786], [-8.942, 13.982, 21.579], [-8.941, 16.022, 23.382], [-8.936, 16.036, 19.787], [-1.858, 7.844, 21.588], [-1.857, 9.891, 23.383], [-1.85, 9.894, 19.806], [-3.634, 10.906, 21.592], [-3.64, 12.956, 23.383], [-3.647, 12.95, 19.81], [-5.416, 13.978, 21.591], [-5.409, 16.022, 23.386], [-5.417, 16.021, 19.797], [-1.872, 13.986, 21.59], [-1.865, 16.028, 23.381], [-1.881, 16.025, 19.787], [-3.641, 17.041, 21.59], [-3.629, 19.085, 23.385], [-3.629, 19.08, 19.796], [0.046, -0.064, 16.23], [-0.775, 3.292, 16.174], [-3.228, 1.013, 16.216], [-5.733, -1.369, 16.168], [-8.096, -3.78, 16.275], [-1.687, 6.548, 16.273], [-4.1, 4.25, 16.312], [-6.548, 1.967, 16.275], [-8.982, -0.461, 16.222], [-2.525, 9.897, 16.226], [-4.893, 7.528, 16.318], [-7.334, 5.21, 16.321], [-9.825, 2.799, 16.182], [-1.141, 1.326, 14.742], [-2.337, 4.588, 14.705], [-4.692, 2.458, 14.71], [-7.082, 0.222, 14.703], [-9.335, -2.424, 14.705], [-3.054, 7.927, 14.713], [-5.44, 5.664, 14.721], [-7.914, 3.511, 14.713], [-10.526, 0.831, 14.708], [-3.837, -0.727, 14.744], [-6.081, -3.388, 14.713], [-8.593, 6.614, 14.717], [-0.71, 10.228, 14.741], [-1.9, -0.471, 13.192], [-2.715, 2.8, 13.196], [-5.175, 0.546, 13.162], [-7.556, -1.851, 13.223], [-10.001, -4.266, 13.167], [-3.556, 6.101, 13.169], [-6.005, 3.811, 13.167], [-8.493, 1.462, 13.23], [-0.279, 5.125, 13.222], [-4.336, 9.447, 13.198], [-6.769, 7.074, 13.166], [-9.279, 4.73, 13.202], [-1.149, 8.447, 13.162], [0.0, 0.0, 10.109], [-0.817, 3.3, 10.109], [-3.267, 0.943, 10.109], [-5.716, -1.414, 10.109], [-8.166, -3.772, 10.109], [-1.633, 6.601, 10.109], [-4.083, 4.243, 10.109], [-6.533, 1.886, 10.109], [-8.983, -0.472, 10.109], [-2.45, 9.901, 10.109], [-4.9, 7.544, 10.109], [-7.35, 5.186, 10.109], [-9.8, 2.829, 10.109], [-1.361, 1.414, 8.589], [-2.178, 4.715, 8.589], [-4.628, 2.357, 8.589], [-7.078, 0.0, 8.589], [-9.528, -2.357, 8.589], [-2.994, 8.015, 8.589], [-5.444, 5.658, 8.589], [-7.894, 3.3, 8.589], [-10.344, 0.943, 8.589], [-3.811, -0.943, 8.589], [-6.261, -3.3, 8.589], [-8.711, 6.601, 8.589], [-0.544, 10.373, 8.589], [-1.906, -0.472, 7.053], [-2.722, 2.829, 7.053], [-5.172, 0.472, 7.053], [-7.622, -1.886, 7.053], [-10.072, -4.243, 7.053], [-3.539, 6.129, 7.053], [-5.989, 3.772, 7.053], [-8.439, 1.414, 7.053], [-0.272, 5.186, 7.053], [-4.355, 9.43, 7.053], [-6.805, 7.072, 7.053], [-9.255, 4.715, 7.053], [-1.089, 8.487, 7.053]]}}, {"contact_thickness": "2 layers", "contact_strains": [0.0325, -0.0442], "area_A2": 151.83, "weight": 0.776, "values": {"electron_barrier_eV": 1.177, "hole_barrier_eV": 0.199, "work_function_of_slab_underside_eV": 5.165, "vacuum_level_change_on_adding_sheet_eV": -0.28, "rigid_work_of_separation_J_per_m2": 0.313, "spacing_between_outer_planes_A": 3.576}, "largest_force_eV_per_A": 0.039, "structure_from_learned_potential": {"cell_A": [[-10.616, -6.129, 0.0], [3.539, -12.259, 0.0], [0.0, 0.0, 30.692]], "symbols": ["Mo", "Te", "Te", "Mo", "Te", "Te", "Mo", "Te", "Te", "Mo", "Te", "Te", "Mo", "Te", "Te", "Mo", "Te", "Te", "Mo", "Te", "Te", "Mo", "Te", "Te", "Mo", "Te", "Te", "Mo", "Te", "Te", "Mo", "Te", "Te", "Mo", "Te", "Te", "Mo", "Te", "Te", "Mo", "Te", "Te", "Se", "Se", "Se", "Se", "Se", "Se", "Se", "Se", "Se", "Se", "Se", "Se", "Se", "Se", "Se", "Se", "V", "V", "V", "V", "V", "V", "V", "V", "V", "V", "V", "V", "V", "V", "V", "V", "Se", "Se", "Se", "Se", "Se", "Se", "Se", "Se", "Se", "Se", "Se", "Se", "Se", "Se", "Se", "Se", "Se", "Se", "Se", "Se", "Se", "Se", "Se", "Se", "Se", "Se", "Se", "Se", "Se", "Se", "Se", "Se", "V", "V", "V", "V", "V", "V", "V", "V", "V", "V", "V", "V", "V", "V", "V", "V", "Se", "Se", "Se", "Se", "Se", "Se", "Se", "Se", "Se", "Se", "Se", "Se", "Se", "Se", "Se", "Se"], "positions_A": [[-9.167, -27.967, 21.891], [-9.164, -25.925, 23.678], [-9.166, -25.927, 20.08], [-10.935, -24.906, 21.884], [-10.926, -22.866, 23.68], [-10.925, -22.857, 20.085], [-12.699, -21.843, 21.895], [-12.699, -19.8, 23.69], [-12.696, -19.792, 20.107], [-7.395, -24.907, 21.883], [-7.393, -22.867, 23.678], [-7.389, -22.863, 20.078], [-9.158, -21.838, 21.886], [-9.159, -19.802, 23.687], [-9.157, -19.786, 20.091], [-10.929, -18.771, 21.899], [-10.934, -16.731, 23.688], [-10.935, -16.729, 20.093], [-3.858, -24.91, 21.894], [-3.858, -22.865, 23.683], [-3.86, -22.87, 20.089], [-5.626, -21.841, 21.888], [-5.621, -19.803, 23.685], [-5.625, -19.796, 20.086], [-7.391, -18.775, 21.896], [-7.393, -16.737, 23.692], [-7.388, -16.736, 20.092], [-9.163, -15.714, 21.894], [-9.167, -13.67, 23.684], [-9.162, -13.679, 20.087], [-2.092, -21.839, 21.891], [-2.083, -19.799, 23.682], [-2.092, -19.799, 20.08], [-3.855, -18.778, 21.892], [-3.85, -16.739, 23.689], [-3.849, -16.736, 20.091], [-5.622, -15.718, 21.9], [-5.626, -13.672, 23.691], [-5.621, -13.68, 20.103], [-3.858, -12.645, 21.901], [-3.858, -10.601, 23.687], [-3.865, -10.603, 20.096], [-7.401, -6.948, 16.497], [-4.986, -4.654, 16.48], [-2.554, -2.366, 16.48], [-0.113, -0.059, 16.493], [-6.495, -10.019, 16.481], [-4.077, -7.728, 16.494], [-1.657, -5.424, 16.508], [0.786, -3.122, 16.505], [-5.625, -13.077, 16.452], [-3.189, -10.8, 16.455], [-0.762, -8.497, 16.497], [1.677, -6.182, 16.498], [-4.76, -16.137, 16.47], [-2.328, -13.855, 16.439], [0.11, -11.568, 16.469], [2.55, -9.249, 16.486], [-5.972, -8.206, 14.925], [-3.539, -5.917, 14.933], [-1.102, -3.626, 14.937], [-9.293, -7.45, 14.934], [-5.087, -11.276, 14.89], [-2.649, -8.976, 14.917], [-0.22, -6.682, 14.942], [-8.401, -10.511, 14.931], [-4.216, -14.352, 14.881], [-1.77, -12.053, 14.882], [0.658, -9.75, 14.92], [-7.53, -13.579, 14.913], [-6.87, -5.152, 14.915], [-4.428, -2.865, 14.899], [1.546, -12.823, 14.915], [-6.652, -16.647, 14.916], [-5.424, -6.409, 13.367], [-2.986, -4.122, 13.365], [-0.558, -1.823, 13.372], [-8.754, -5.651, 13.364], [-4.54, -9.461, 13.356], [-2.104, -7.169, 13.373], [0.325, -4.878, 13.38], [-7.861, -8.704, 13.374], [-3.664, -12.54, 13.329], [-1.223, -10.234, 13.35], [1.198, -7.938, 13.368], [-6.986, -11.768, 13.356], [-2.778, -15.617, 13.341], [-0.335, -13.317, 13.342], [2.085, -11.012, 13.36], [-6.11, -14.843, 13.346], [-7.299, -6.896, 10.131], [-4.866, -4.597, 10.131], [-2.433, -2.298, 10.131], [0.0, 0.0, 10.131], [-6.414, -9.96, 10.131], [-3.981, -7.662, 10.131], [-1.548, -5.363, 10.131], [0.885, -3.065, 10.131], [-5.529, -13.025, 10.131], [-3.096, -10.726, 10.131], [-0.664, -8.428, 10.131], [1.769, -6.129, 10.131], [-4.645, -16.09, 10.131], [-2.212, -13.791, 10.131], [0.221, -11.493, 10.131], [2.654, -9.194, 10.131], [-5.898, -8.172, 8.567], [-3.465, -5.874, 8.567], [-1.032, -3.576, 8.567], [-9.216, -7.406, 8.567], [-5.013, -11.237, 8.567], [-2.58, -8.939, 8.567], [-0.147, -6.64, 8.567], [-8.331, -10.471, 8.567], [-4.129, -14.302, 8.567], [-1.696, -12.003, 8.567], [0.737, -9.705, 8.567], [-7.446, -13.536, 8.567], [-6.783, -5.108, 8.567], [-4.35, -2.809, 8.567], [1.622, -12.77, 8.567], [-6.562, -16.6, 8.567], [-5.382, -6.385, 7.0], [-2.949, -4.086, 7.0], [-0.516, -1.788, 7.0], [-8.7, -5.619, 7.0], [-4.497, -9.449, 7.0], [-2.064, -7.151, 7.0], [0.369, -4.852, 7.0], [-7.815, -8.683, 7.0], [-3.612, -12.514, 7.0], [-1.18, -10.216, 7.0], [1.253, -7.917, 7.0], [-6.93, -11.748, 7.0], [-2.728, -15.579, 7.0], [-0.295, -13.28, 7.0], [2.138, -10.982, 7.0], [-6.045, -14.813, 7.0]]}, "structure_after_dft": {"cell_A": [[-10.616, -6.129, 0.0], [3.539, -12.259, 0.0], [0.0, 0.0, 30.692]], "symbols": ["Mo", "Te", "Te", "Mo", "Te", "Te", "Mo", "Te", "Te", "Mo", "Te", "Te", "Mo", "Te", "Te", "Mo", "Te", "Te", "Mo", "Te", "Te", "Mo", "Te", "Te", "Mo", "Te", "Te", "Mo", "Te", "Te", "Mo", "Te", "Te", "Mo", "Te", "Te", "Mo", "Te", "Te", "Mo", "Te", "Te", "Se", "Se", "Se", "Se", "Se", "Se", "Se", "Se", "Se", "Se", "Se", "Se", "Se", "Se", "Se", "Se", "V", "V", "V", "V", "V", "V", "V", "V", "V", "V", "V", "V", "V", "V", "V", "V", "Se", "Se", "Se", "Se", "Se", "Se", "Se", "Se", "Se", "Se", "Se", "Se", "Se", "Se", "Se", "Se", "Se", "Se", "Se", "Se", "Se", "Se", "Se", "Se", "Se", "Se", "Se", "Se", "Se", "Se", "Se", "Se", "V", "V", "V", "V", "V", "V", "V", "V", "V", "V", "V", "V", "V", "V", "V", "V", "Se", "Se", "Se", "Se", "Se", "Se", "Se", "Se", "Se", "Se", "Se", "Se", "Se", "Se", "Se", "Se"], "positions_A": [[-9.202, -27.973, 21.826], [-9.199, -25.931, 23.616], [-9.202, -25.934, 20.023], [-10.966, -24.912, 21.818], [-10.958, -22.872, 23.618], [-10.955, -22.863, 20.024], [-12.723, -21.848, 21.827], [-12.729, -19.806, 23.626], [-12.724, -19.799, 20.037], [-7.428, -24.918, 21.821], [-7.428, -22.876, 23.621], [-7.422, -22.867, 20.036], [-9.191, -21.846, 21.826], [-9.192, -19.805, 23.627], [-9.184, -19.787, 20.049], [-10.962, -18.776, 21.835], [-10.969, -16.734, 23.625], [-10.967, -16.733, 20.04], [-3.889, -24.922, 21.833], [-3.888, -22.876, 23.626], [-3.898, -22.88, 20.04], [-5.657, -21.849, 21.834], [-5.648, -19.81, 23.634], [-5.653, -19.805, 20.038], [-7.414, -18.781, 21.842], [-7.42, -16.741, 23.635], [-7.415, -16.748, 20.039], [-9.189, -15.726, 21.834], [-9.2, -13.679, 23.623], [-9.192, -13.692, 20.035], [-2.123, -21.852, 21.828], [-2.11, -19.809, 23.622], [-2.124, -19.81, 20.027], [-3.881, -18.791, 21.834], [-3.872, -16.745, 23.627], [-3.874, -16.75, 20.04], [-5.648, -15.732, 21.838], [-5.652, -13.681, 23.626], [-5.651, -13.692, 20.051], [-3.882, -12.656, 21.832], [-3.889, -10.611, 23.623], [-3.897, -10.612, 20.034], [-7.458, -7.015, 16.479], [-5.049, -4.696, 16.372], [-2.497, -2.452, 16.564], [-0.124, -0.186, 16.54], [-6.541, -10.073, 16.446], [-4.136, -7.79, 16.378], [-1.648, -5.453, 16.576], [0.778, -3.189, 16.566], [-5.737, -13.137, 16.413], [-3.237, -10.882, 16.308], [-0.736, -8.48, 16.531], [1.633, -6.165, 16.539], [-4.879, -16.214, 16.443], [-2.378, -13.911, 16.296], [0.209, -11.591, 16.471], [2.561, -9.265, 16.441], [-6.168, -8.313, 14.841], [-3.429, -5.877, 14.978], [-1.038, -3.716, 14.945], [-9.368, -7.654, 14.884], [-5.331, -11.397, 14.789], [-2.489, -8.981, 14.965], [-0.214, -6.572, 14.946], [-8.53, -10.483, 14.878], [-4.534, -14.495, 14.781], [-1.513, -12.029, 14.955], [0.721, -9.616, 14.937], [-7.723, -13.449, 14.882], [-7.118, -5.273, 14.854], [-4.246, -2.809, 14.959], [1.662, -13.052, 14.923], [-6.785, -16.913, 14.884], [-5.457, -6.434, 13.432], [-3.005, -4.16, 13.35], [-0.582, -1.928, 13.279], [-8.859, -5.763, 13.289], [-4.559, -9.507, 13.408], [-2.127, -7.208, 13.371], [0.272, -4.908, 13.276], [-7.942, -8.768, 13.246], [-3.676, -12.596, 13.447], [-1.194, -10.265, 13.35], [1.13, -7.933, 13.301], [-7.106, -11.795, 13.239], [-2.807, -15.647, 13.462], [-0.294, -13.351, 13.323], [2.005, -11.104, 13.371], [-6.283, -14.934, 13.32], [-7.299, -6.896, 10.198], [-4.866, -4.597, 10.198], [-2.433, -2.298, 10.198], [0.0, 0.0, 10.198], [-6.414, -9.96, 10.198], [-3.981, -7.662, 10.198], [-1.548, -5.363, 10.198], [0.885, -3.065, 10.198], [-5.529, -13.025, 10.198], [-3.096, -10.726, 10.198], [-0.664, -8.428, 10.198], [1.769, -6.129, 10.198], [-4.645, -16.09, 10.198], [-2.212, -13.791, 10.198], [0.221, -11.493, 10.198], [2.654, -9.194, 10.198], [-5.898, -8.172, 8.641], [-3.465, -5.874, 8.641], [-1.032, -3.576, 8.641], [-9.216, -7.406, 8.641], [-5.013, -11.237, 8.641], [-2.58, -8.939, 8.641], [-0.147, -6.64, 8.641], [-8.331, -10.471, 8.641], [-4.129, -14.302, 8.641], [-1.696, -12.003, 8.641], [0.737, -9.705, 8.641], [-7.446, -13.536, 8.641], [-6.783, -5.108, 8.641], [-4.35, -2.809, 8.641], [1.622, -12.77, 8.641], [-6.562, -16.6, 8.641], [-5.382, -6.385, 7.07], [-2.949, -4.086, 7.07], [-0.516, -1.788, 7.07], [-8.7, -5.619, 7.07], [-4.497, -9.449, 7.07], [-2.064, -7.151, 7.07], [0.369, -4.852, 7.07], [-7.815, -8.683, 7.07], [-3.612, -12.514, 7.07], [-1.18, -10.216, 7.07], [1.253, -7.917, 7.07], [-6.93, -11.748, 7.07], [-2.728, -15.579, 7.07], [-0.295, -13.28, 7.07], [2.138, -10.982, 7.07], [-6.045, -14.813, 7.07]]}}], "notes_on_the_results": {"notes": ["in the first cell, the contact's top layer has distorted, by up to 0.24 Å, as in a charge density wave that fits this cell or by the sheet's pull, while the slab's bottom was held flat, so the barriers and the step in the vacuum level include any change that this makes in the contact", "in the second cell, the contact's top layer has distorted, by up to 0.33 Å, as in a charge density wave that fits this cell or by the sheet's pull, while the slab's bottom was held flat, so the barriers and the step in the vacuum level include any change that this makes in the contact"]}, "run_times": ["starting structure from the learned potential PET-MAD, 2 runs (114 to 138 atoms): 22 to 33 s each on 16 vCPUs (Intel Xeon).", "r²SCAN+rVV10 relaxation in our DFT code, 2 runs (114 to 138 atoms): 1,722 to 5,358 s each on 60 vCPUs (AMD EPYC).", "r²SCAN+rVV10 single point in our DFT code, 2 runs (114 to 138 atoms): 156 to 235 s each on 60 vCPUs (AMD EPYC).", "r²SCAN+rVV10 single points on the whole and its two parts in our DFT code (114 atoms): 175 s on 60 vCPUs (AMD EPYC).", "r²SCAN+rVV10 single points on the whole and its two parts in our DFT code (138 atoms): 271 s on 60 vCPUs (AMD EPYC)."]}